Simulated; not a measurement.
{"formula": "La6AsSe3S2", "space_group": "C2/m", "property": "optical response and colour of a metal", "method": {"name": "r²SCAN+rVV10", "program": "dft", "known_error": "In our tests on 21 metals, its reflectance near 633 nm missed the measured one by 4 percentage points in the median, but by 19 to 28 in copper, TiN and AuAl₂, and in an earlier test by 38 in VN."}, "notes": ["The spectrum is that of independent particles, without local fields or spin–orbit coupling. The free electrons' damping isn't calculated, but taken as 0.1 eV. The transitions between bands are smeared by 0.1 eV, and their lifetimes, which would smooth peaks and dips, are left out.", "A reflectance is a flat surface's at normal incidence, and the colour is that of its mirror reflection in daylight. They and ε are means over polarisations. The film is free-standing and has that mean ε, and the sunlight is AM1.5G. The sphere is far smaller than the wavelength, and a value for a range is a mean over photon energy. The dip is the lowest clear local minimum from 390 to 750 nm, and its place is only rough.", "r²SCAN+rVV10 misplaces the f levels of La, so the transitions from or to them are unreliable.", "The lowest plasmon is taken as the first energy at which ε₁ rises through zero with an ε₂ under 2, or under 5 if that zero is sharp. The strongest peak of energy loss can lie far higher."], "values": {"unscreened_plasma_energy_of_free_electrons_eV": 3.72, "least_unscreened_plasma_energy_over_polarisations_eV": 3.07, "polarisation_of_plasmon_and_onset": "in the direction in which the crystal conducts best", "lowest_plasmon_eV": 1.94, "interband_onset_eV": null, "width_of_clear_window_above_plasmon_eV": 0.0, "reflectance_percent": {"450 nm": 20, "550 nm": 13, "633 nm": 18, "650 nm": 26}, "permittivity_at_633_nm": {"ε1": 0.09, "ε2": 1.9}, "dip_in_reflectance": {"wavelength_nm": 590, "reflectance_percent": 11}, "interband_ε2": {"0.5 eV": 55, "0.75 eV": 15, "1 eV": 5.5, "1.25 eV": 2.8, "1.5 eV": 1.9, "2 eV": 1.7, "3 eV": 3.4, "5 eV": 6.0}, "colour_CIELAB": {"L*": 45, "a*": 5, "b*": -11, "C*": 12}, "sunlight_absorbed_by_an_opaque_piece_percent": 48, "daylight_through_a_10_nm_film_percent": 76, "width_of_hyperbolic_range_eV": 0.0, "absorption_of_a_small_sphere_in_water_um2_per_um3": {"400 to 700 nm": 21, "700 to 1350 nm": 26}, "mean_interband_ε2_from_800_to_2500_nm": 12}, "structure": {"cell": {"a": 18.612, "b": 4.257, "c": 8.539, "beta": 103.81}, "sites": [["La", "4i", 0.1653, 0, 0.0934], ["La", "4i", 0.1706, 0, 0.5737], ["La", "4i", 0.4957, 0, 0.7532], ["As", "2a", 0, 0, 0], ["Se", "2c", 0, 0, 0.5], ["Se", "4i", 0.3344, 0, 0.168], ["S", "4i", 0.3328, 0, 0.6663]], "relaxed_in": "r²SCAN+rVV10", "starting_structure": "a calculated one from the Alexandria database"}, "ground_state": {"method": "r²SCAN+rVV10", "program": "dft", "energy_above_hull_meV_per_atom": 6, "magnetic_order": "none"}, "notes_on_the_results": {"notes": ["The free electrons' plasma energy is 3.72 eV (4.1 along b, 4.0 at 45° from a and 3.1 at 31° from c). The plasmon is given for light polarised in the direction in which the crystal conducts best. With the transitions between bands, the lowest plasmon lies at 1.94 eV, where that polarisation's ε₁ rises through zero and ε₂, with the free electrons' part, is 1.8.", "Up to 8 eV, the mean ε₂ of the transitions between bands has local peaks of 4.0 at 2.7 eV and 8.5 at 5.6 eV. For light polarised in the direction in which the crystal conducts best, the ε₂ of the transitions between bands is already over 1 at 0.3 eV, the lowest energy that is looked at, so no onset is given. It is over 1 at the plasmon, so no clear window, in which it would stay under 1, opens there.", "At 633 nm, depending on the polarisation, the reflectance runs from 17 to 19%, a contrast of 3 points by the unrounded values.", "Between 0.5 and 5 eV, a small sphere of it in water absorbs with its most prominent peak at 1.65 eV, where its cross-section for each volume is 83 μm² per μm³ and ε is −3.2 + 1.9i for the polarisation that absorbs most. The sphere's plasmon needs ε₁ near −3.5 and a small ε₂.", "From 7.18 eV to 7.55 eV, ε₁ is negative for one polarisation and positive for another, and that is the widest of several such stretches. But to count as hyperbolic it has to be larger in size than ε₂ in both, and no such range is 0.05 eV wide. Within that stretch it comes nearest at 7.36 eV, where ε is −0.28 + 6.3i at 6° from c and 0.15 + 6.3i nearly perpendicular to the bc plane."]}, "run_times": {"this_property": ["r²SCAN+rVV10 single point with independent-particle optics (12 atoms, 200 k-points, 100-point k-mesh for the optics, 234 bands, k·p interpolation between the k-points): 1.9 min on 16 vCPUs (AMD EPYC)."]}}